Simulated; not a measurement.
{"formula": "RaSrSiS4", "space_group": "P2_1/m", "property": "spin–orbit splittings at the band edges", "method": {"name": "r²SCAN with spin–orbit coupling", "program": "dft", "known_error": "In our tests on 11 semiconductors with no atom heavier than tellurium, r²SCAN's split-off energies were typically 5% under the measured ones (in Carrier and Wei, arXiv:cond-mat/0403409), while its gaps are usually too narrow, and its spin splittings have had only one test against measurement (Sakano et al., arXiv:1205.3005)."}, "notes": ["The bands, and so the gap, were made self-consistent with spin–orbit coupling, with no atom moved.", "The crystal has an inversion, which with time reversal keeps every level twofold, so no band's spins are split.", "Coordinates of k are in the reciprocal axes of the conventional cell.", "The remaining notes are on the crystal's structure and ground state.", "Nearly all the compounds of Ra from which the hull is built are copies of like elements' compounds, so a missing competing phase is likelier than usual.", "The gap in r²SCAN+rVV10 is typically 20 to 30% too narrow, by our tests."], "values": {"r²SCAN_gap_without_the_coupling_eV": 3.67, "r²SCAN_gap_with_the_coupling_eV": 3.67, "valence_top_at": "Γ", "conduction_bottom_at": "near k = (0.32, 0, 0.07)", "valence_spin_splitting_meV": 0, "valence_spin_splitting_coefficient_α_eV_Å": 0, "conduction_spin_splitting_meV": 0, "conduction_spin_splitting_coefficient_α_eV_Å": 0}, "structure": {"cell": {"a": 6.489, "b": 6.751, "c": 8.856, "beta": 109.45}, "sites": [["Ra", "2e", 0.2031, 0.25, 0.4181], ["Sr", "2e", 0.2856, 0.25, 0.9578], ["Si", "2e", 0.7014, 0.25, 0.7999], ["S", "2e", 0.8747, 0.25, 0.0489], ["S", "2e", 0.9043, 0.25, 0.6544], ["S", "4f", 0.4921, 0.5001, 0.7466]], "relaxed_in": "r²SCAN+rVV10", "starting_structure": "a guess, made by putting other elements into another crystal's structure, with its cell estimated from like compounds, by learned potentials and a fit to DFT's volumes"}, "ground_state": {"method": "r²SCAN+rVV10", "program": "dft", "energy_above_hull_meV_per_atom": 0, "magnetic_order": "none"}, "notes_on_the_results": {"notes": ["Without the coupling, neither edge is a threefold level that lies clear of the other bands, so no split-off energy is given."]}, "run_times": {"this_property": ["r²SCAN single point (14 atoms, 24 k-points): 22 s on 4 vCPUs (Intel Xeon).", "r²SCAN single point (14 atoms, 120 k-points): 10 s on 16 vCPUs (Intel Xeon).", "r²SCAN single point with band energies (14 atoms, 24 k-points, bands at 85 k-points): 18 s on 16 vCPUs (Intel Xeon).", "r²SCAN single point with band energies, 3 runs (14 atoms, 24 k-points): from 23 s (bands at 10 k-points) to 47 s (bands at 32 k-points) on 4 vCPUs (Intel Xeon), summing to 97 s.", "r²SCAN+SOC single point with band energies (14 atoms, 24 k-points, with a search for the band edges over many further k-points): 17 min on 16 vCPUs (Intel Xeon).", "Together these used 4.8 vCPU-hours."]}}